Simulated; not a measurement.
{"formula": "Ta4NbSe10", "space_group": "R3m", "property": "electric field gradients and quadrupole couplings", "method": {"name": "r²SCAN+rVV10", "program": "dft", "known_error": "In our tests on 74 crystals, none a known magnet or with a U, 83 quadrupole couplings lay typically 10% from the measured ones, but small ones can be far off, and in four salts with nearly degenerate d orbitals Fe's Mössbauer splittings were mostly 1.6 to 3 times too large."}, "notes": ["The gradients are for atoms at rest. Vzz is the tensor's principal value of largest size. A coupling is the size of eQVzz/h, for the isotope's tabulated quadrupole moment Q (Stone, IAEA, INDC(NDS)-0833, 2021). A site's number counts its element's sites in the structure's order.", "Spin–orbit coupling is left out, which can move the gradients at and beside Ta. In our tests it moved some heavy elements' by next to nothing, and Bi's in Bi₂Se₃ by over half.", "The gradients are those of the magnetic state, whose order, uneven filling of the orbitals or slight distortion can give a site a gradient or an asymmetry that the structure's symmetry forbids. Where it makes a site's atoms differ, the largest is given. An NQR line leaves out the hyperfine field of that order, which would split it.", "The remaining notes are on the crystal's structure and ground state.", "r²SCAN+rVV10 can give a metal moments that are too large, or that the real one lacks, and can choose the wrong order."], "caution": "The crystal's structure or ground state is in some doubt; see the notes after the results.", "structure": {"cell": {"a": 3.458, "c": 97.292}, "sites": [["Ta", "3a", 0, 0, 0], ["Ta", "3a", 0, 0, 0.1999], ["Ta", "3a", 0, 0, 0.4], ["Ta", "3a", 0, 0, 0.6], ["Nb", "3a", 0, 0, 0.8], ["Se", "3a", 0, 0, 0.0496], ["Se", "3a", 0, 0, 0.0838], ["Se", "3a", 0, 0, 0.2495], ["Se", "3a", 0, 0, 0.2838], ["Se", "3a", 0, 0, 0.4495], ["Se", "3a", 0, 0, 0.4839], ["Se", "3a", 0, 0, 0.6496], ["Se", "3a", 0, 0, 0.6838], ["Se", "3a", 0, 0, 0.8495], ["Se", "3a", 0, 0, 0.8837]], "relaxed_in": "r²SCAN+rVV10", "starting_structure": "a guess, made by putting other elements into another crystal's structure, and relaxing or resizing it with learned potentials"}, "values": {"sites": {"Ta1": {"Vzz_1e21_V_per_m2": -17.6, "asymmetry": 0.0, "isotope": "181Ta", "quadrupole_coupling_size_MHz": 1352, "highest_NQR_line_MHz": 290}, "Ta2": {"Vzz_1e21_V_per_m2": -17.6, "asymmetry": 0.0, "isotope": "181Ta", "quadrupole_coupling_size_MHz": 1347, "highest_NQR_line_MHz": 289}, "Ta3": {"Vzz_1e21_V_per_m2": -17.6, "asymmetry": 0.0, "isotope": "181Ta", "quadrupole_coupling_size_MHz": 1350, "highest_NQR_line_MHz": 289}, "Ta4": {"Vzz_1e21_V_per_m2": -17.6, "asymmetry": 0.0, "isotope": "181Ta", "quadrupole_coupling_size_MHz": 1352, "highest_NQR_line_MHz": 290}, "Nb": {"Vzz_1e21_V_per_m2": -7.97, "asymmetry": 0.0, "Vzz_axis": "along c", "isotope": "93Nb", "quadrupole_coupling_size_MHz": 61.6, "highest_NQR_line_MHz": 10.3}, "Se1": {"Vzz_1e21_V_per_m2": -6.11, "asymmetry": 0.0}, "Se2": {"Vzz_1e21_V_per_m2": -5.61, "asymmetry": 0.0}, "Se3": {"Vzz_1e21_V_per_m2": -6.02, "asymmetry": 0.0}, "Se4": {"Vzz_1e21_V_per_m2": -5.81, "asymmetry": 0.0}, "Se5": {"Vzz_1e21_V_per_m2": -6.16, "asymmetry": 0.0}, "Se6": {"Vzz_1e21_V_per_m2": -5.89, "asymmetry": 0.0}, "Se7": {"Vzz_1e21_V_per_m2": -6.05, "asymmetry": 0.0}, "Se8": {"Vzz_1e21_V_per_m2": -5.78, "asymmetry": 0.0}, "Se9": {"Vzz_1e21_V_per_m2": -5.82, "asymmetry": 0.0}, "Se10": {"Vzz_1e21_V_per_m2": -5.85, "asymmetry": 0.0}}}, "ground_state": {"method": "r²SCAN+rVV10", "program": "dft", "energy_above_hull_meV_per_atom": 1, "magnetic_order": "ferromagnetic", "kind_of_order_is_decided_in_this_method": false}, "notes_on_the_results": {"notes": ["By Löwdin's projections, Nb's d orbitals hold 4.07 electrons, and dxy + dx²−y² − (dxz + dyz)/2 − dz² is −0.03, with z along the axis of Vzz. These counts move charge from anions to cations, so they compare only between sites with like neighbours, and to about 0.03 electron. A positive imbalance makes Vzz more positive, but uneven p orbitals, which aren't counted, often outweigh it.", "At Ta1, Ta2, Ta3, Ta4, Se1, Se2, Se3, Se4, Se5, Se6, Se7, Se8, Se9 and Se10, a coarser mesh of k-points may change the gradient by up to a quarter, or by 0.04 × 10²¹ V/m² where it is small.", "The remaining notes are on the crystal's structure and ground state.", "The magnetic order is undecided, since the lowest states are too close to rank with confidence."]}, "run_times": {"this_property": ["r²SCAN+rVV10 single point with electric field gradients, 2 runs (15 atoms, spin-polarised): 2.9 min (361 k-points) and 3.0 min (784 k-points) on 16 vCPUs (AMD EPYC).", "r²SCAN+rVV10 single point (15 atoms, 392 k-points, spin-polarised): 2.5 min on 16 vCPUs (AMD EPYC).", "Together these used 2.2 vCPU-hours."]}}